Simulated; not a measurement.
{"formula": "Cs2RbCdF6", "space_group": "Fm-3m", "property": "band gap", "method": {"name": "HSE06, without phonons or spin–orbit coupling", "program": "The DFT code, with its own PAW data", "known_error": "We have no test on such magnets, and in our tests on 44 magnetic insulators of 3d metals HSE06 missed the measured gap by 0.7 eV on average."}, "notes": ["The remaining notes are on the crystal's structure and ground state.", "Without a U, r²SCAN can turn an insulating oxide or halide with moments into a metal.", "r²SCAN can give a metal moments that are too large, or that the real one lacks, and can choose the wrong order."], "caution": "The crystal's structure or ground state is in some doubt; see the notes after the results.", "structure": {"cell": {"a": 9.477}, "sites": [["Cs", "8c", 0.25, 0.25, 0.25], ["Rb", "4a", 0, 0, 0], ["Cd", "4b", 0.5, 0.5, 0.5], ["F", "24e", 0.2754, 0, 0]], "relaxed_in": "r²SCAN", "starting_structure": "a calculated one from the Alexandria database"}, "values": {"band_gap_eV": 0.34, "gap_type": null, "least_direct_gap_eV": null, "sizes_of_the_largest_moments_within_atomic_spheres_μB": {"Cd": 0.22, "F": 0.14}}, "ground_state": {"method": "r²SCAN", "program": "dft", "energy_above_hull_meV_per_atom": 20, "band_gap_eV": 0.0, "magnetic_order": "ferromagnetic", "kind_of_order_is_decided_in_this_method": false}, "notes_on_the_results": {"notes": ["By itself the majority spin has a gap of 7.62 eV, and the minority spin one of 0.34.", "The band edges were sought over the whole zone, but the least direct gap wasn't.", "HSE06's state is the lowest that the DFT code found in a search among other orbitals, spin states and valences, in the ground state's cell and magnetic order.", "It lies 11 meV per atom below the state that HSE06 reaches without a search, which has no gap.", "Its orbitals appear to be complex ones, which carry currents even without spin–orbit coupling, since the DFT code gave up the symmetry between k and −k for them.", "Exact exchange can favour those in a structure that is held symmetric, whereas a distortion might favour real orbitals, with another gap.", "The search can miss a lower state, and doesn't try orders of the charges or orbitals that need a larger cell.", "The gap is from a k-mesh of 64 points, and changes by under 1% on one of 216.", "The remaining notes are on the crystal's structure and ground state.", "The magnetic order is undecided, since the lowest states are too close to rank with confidence.", "The Cd ions lie on a symmetry axis and, by a rough count from the net moment, may have their d level partly filled. Uniform strains that split it led to no clearly lower state, but no run started from a Jahn–Teller distortion that alternates from ion to ion. So r²SCAN could have missed a gap that needs such a distortion, or an order of the orbitals or charges."]}, "run_times": {"this_property": ["HSE06 single point (10 atoms, 4×4×4 k-mesh, spin-polarised): 42 s on 16 vCPUs (Intel Xeon).", "HSE06 search for a lower state of the electrons (10 atoms, 4×4×4 k-mesh, spin-polarised): 8.0 min on 16 vCPUs (Intel Xeon).", "HSE06 single point with a search for the band edges (10 atoms, 4×4×4 k-mesh, spin-polarised): 3.9 min on 16 vCPUs (Intel Xeon).", "HSE06 single point with a search for the band edges, on a denser k-mesh (10 atoms, 6×6×6 k-mesh, spin-polarised): 6.7 min on 16 vCPUs (Intel Xeon).", "Together these used 5.1 vCPU-hours."]}}